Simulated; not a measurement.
{"material": "amorphous SiO₂/largely crystalline HfO₂ with an oxide layer of 75% Lu and 25% V", "family": "dipole layers between amorphous silica and largely crystalline hafnia", "design": {"dopant": "Lu", "codopant": "V", "share": 25}, "added_cations_1e14_per_cm2": {"Lu": 5.44, "V": 1.81}, "method": "Learned potentials made this structure. NEP89 quenched the two films, and PET-MAD relaxed them, and then, with every mass set to 25 u, melted the middle of the stack at 5000 K, held it at 3200 K for 4.5 ps, cooled it to 1400 K in 9 ps and then to 100 K, and relaxed it. r²SCAN at 500 eV (PAW, Γ point, dipole correction) then relaxed it for up to 12 steps, towards 0.12 eV/Å. Atoms tagged 0 stayed where the potentials put them, and those tagged 2 moved as one body. The undoped stacks' and crystalline oxides' values were calculated beforehand in the DFT code, with the same PAW files. A threshold shift is the vacuum step of a blank, which is the same stack with a layer of HfO₂, less this stack's.", "check_against_measurements": "This method missed its check: for six elements, differences between mean shifts were 0.32 V off, where 0.25 was allowed and predicting no change gives 0.44. That supports a large change's direction, and not its size. The other quantities are unchecked. No measured shift was compared for Lu. No measured shift was compared for V.", "limits": "There is no silicon channel, gate metal or fixed charge, and the layer was put at the interface by hand. The potentials have no explicit long-range electrostatics. PET-MAD's energies favour large dipoles more than r²SCAN's do, so it probably exaggerates differences between layers. The slab's free faces can set its gap. The melt's height is fixed by an assumed volume for each oxide, which the added thickness mostly repeats.", "note": "This is one small glass. Its step scatters from glass to glass by 0.6 to 1.2 V, depending on the layer, so only the mean of many is a prediction. A state's shares are as the DFT code divides it among the atoms, and another division would give other shares.", "zero_of_the_shifts": "The blank only adds HfO₂ to HfO₂, which should shift nothing, yet its vacuum step lies 0.26 ± 0.05 V from that of the stack with no layer, for an unknown cause. So the zero of these shifts is unsure by about that much, and those from the blank were mostly more negative than the measured ones. This layer's mean shift is negative from the blank and positive from the stack with no layer, so the calculation doesn't show which way it moves a threshold.", "threshold_shift_of_all_cells_V": {"mean": -0.107, "standard_error": 0.081, "cells": 127, "mean_from_the_stack_with_no_layer": 0.166}, "r2SCAN": {"vacuum_step_hafnia_less_silica_eV": -1.62, "slab_gap_eV": 2.078, "highest_filled_state_shares": {"O": 0.88, "Si": 0.01, "Hf": 0.03, "Lu": 0.08, "V": 0.0}, "lowest_empty_state_shares": {"O": 0.29, "Si": 0.02, "Hf": 0.0, "Lu": 0.01, "V": 0.69}, "threshold_shift_V": 0.028, "largest_force_left_eV_per_angstrom": 0.114, "dopants": {"Lu": {"effective_coordination_number": 4.44, "oxygen_bond_angstrom": 2.172, "share_of_its_oxygens_on_Si": 0.65, "share_of_its_oxygens_on_Hf": 0.25}, "V": {"effective_coordination_number": 3.9, "oxygen_bond_angstrom": 1.709, "share_of_its_oxygens_on_Si": 0.38, "share_of_its_oxygens_on_Hf": 0.12}}, "Si_O_Si_bridges": 39, "oxygens_on_one_Si": 18, "O_O_bonds": 0}, "structure_from_the_learned_potentials": {"cell_angstrom": [10.5, 10.5, 29.0], "elements": "O O O Si O Si O Si O O O Si Si O Si O Si O O Si O O O Si Si O O O Si Si O Si O Si O Si O Si O Si O O Si O Si O O O O Si O O O O O O O O O O Si O Si O Si O O O O O Si O O O O O Hf O Hf Hf Hf Hf O O O O Hf O O Hf O O Hf O O Hf O O Hf O O O Hf O O O O Hf O Hf Hf O O O Hf O Hf O Hf O Hf O O Hf O O O O O O O O O O Hf Hf O Hf O Hf O O Hf O Lu O Lu O O O O O Lu O O O O V Lu Lu V Lu O O O O", "tags": "0001011001011100000101101101110001101010100110110100101011000011010100011111211122112121222222122211211121212212221112121112222121121121221221121111111111111111111111", "positions_angstrom": [[5.747, 2.725, 7.533], [1.735, 3.892, 5.564], [0.318, 4.396, 7.711], [6.126, 3.276, 9.014], [6.294, 5.914, 7.393], [3.741, 4.82, 10.299], [2.381, 4.382, 9.545], [0.259, 4.372, 6.083], [9.318, 0.576, 5.303], [7.021, 5.503, 12.419], [5.131, 6.697, 5.297], [10.295, 8.084, 11.743], [0.862, 4.827, 9.171], [1.557, 2.195, 11.037], [8.843, 1.992, 5.963], [10.344, 5.91, 5.68], [7.461, 5.685, 8.495], [9.013, 8.357, 5.943], [1.593, 8.544, 7.667], [5.821, 9.191, 11.436], [6.5, 4.325, 5.342], [5.412, 8.956, 9.872], [1.126, 7.476, 12.502], [5.953, 2.95, 5.944], [1.344, 8.033, 9.205], [6.882, 8.07, 11.859], [3.918, 0.04, 8.529], [10.411, 4.012, 10.222], [0.349, 5.173, 16.126], [4.131, 8.935, 8.909], [9.634, 3.344, 5.473], [9.035, 6.769, 6.145], [1.346, 0.962, 8.335], [7.874, 10.175, 15.543], [6.016, 2.475, 13.066], [6.416, 5.857, 5.764], [0.267, 8.675, 10.246], [2.049, 9.017, 6.184], [6.24, 2.281, 10.278], [10.226, 0.905, 8.366], [7.212, 6.422, 9.885], [4.352, 7.884, 7.636], [3.193, 3.701, 6.292], [0.969, 6.452, 9.218], [7.586, 6.664, 11.458], [0.735, 9.336, 5.327], [2.818, 8.463, 9.814], [3.915, 6.313, 10.719], [9.304, 1.963, 7.532], [5.789, 1.612, 11.694], [8.743, 6.346, 7.717], [9.842, 10.011, 7.639], [9.849, 3.873, 15.853], [4.4, 3.028, 5.379], [9.194, 6.9, 11.51], [3.531, 5.275, 6.773], [4.948, 4.294, 9.405], [9.191, 9.358, 16.11], [7.236, 1.981, 5.628], [2.794, 10.474, 6.292], [9.833, 9.723, 6.039], [7.792, 6.409, 5.189], [10.408, 2.518, 10.925], [9.854, 2.505, 12.416], [3.943, 6.858, 6.4], [9.875, 1.342, 9.91], [7.516, 4.09, 8.812], [0.024, 5.475, 17.757], [2.828, 7.73, 5.586], [3.059, 2.506, 7.415], [2.815, 0.906, 7.644], [6.467, 0.16, 11.675], [4.06, 2.871, 18.029], [0.581, 2.958, 18.213], [1.872, 4.587, 16.236], [5.392, 8.202, 16.538], [0.492, 5.576, 23.38], [6.785, 0.088, 16.728], [7.476, 6.525, 19.623], [0.656, 1.622, 19.684], [2.243, 8.24, 22.276], [7.491, 5.577, 23.38], [9.233, 5.287, 19.875], [8.291, 1.21, 15.013], [7.492, 6.829, 21.797], [5.71, 2.744, 20.229], [9.241, 8.24, 22.279], [6.955, 9.534, 14.404], [7.489, 4.105, 21.993], [5.738, 2.989, 22.283], [0.49, 9.355, 21.993], [9.24, 4.429, 23.808], [7.492, 0.324, 23.386], [7.489, 1.578, 21.805], [0.578, 7.984, 18.097], [0.491, 0.323, 23.387], [5.746, 9.677, 23.808], [2.241, 4.427, 23.81], [2.434, 4.144, 18.079], [2.3, 2.88, 20.124], [7.494, 9.358, 21.989], [5.854, 7.959, 20.071], [5.777, 4.286, 17.724], [5.754, 5.444, 19.651], [5.736, 1.621, 23.759], [0.147, 6.482, 15.25], [2.239, 6.869, 23.748], [0.426, 6.574, 19.624], [5.741, 6.872, 23.75], [3.99, 5.576, 23.379], [5.93, 9.106, 18.133], [3.988, 4.103, 21.99], [9.239, 9.675, 23.811], [9.242, 1.619, 23.759], [2.081, 9.28, 18.656], [9.314, 7.924, 20.075], [9.275, 9.053, 18.245], [2.238, 1.617, 23.761], [9.154, 3.954, 18.3], [5.738, 4.431, 23.805], [4.034, 1.681, 19.701], [8.028, 10.28, 19.157], [3.906, 8.403, 18.536], [2.239, 2.986, 22.285], [0.491, 6.828, 21.795], [3.991, 6.829, 21.795], [2.243, 9.674, 23.806], [5.455, 0.397, 19.149], [9.243, 6.87, 23.752], [9.204, 2.499, 20.0], [2.08, 7.958, 20.218], [0.491, 1.576, 21.803], [2.354, 2.523, 13.591], [2.209, 5.542, 19.535], [9.239, 2.988, 22.284], [4.069, 6.674, 19.584], [3.988, 1.577, 21.803], [5.744, 8.24, 22.276], [1.041, 0.554, 14.861], [3.993, 0.324, 23.386], [3.996, 9.356, 21.992], [4.088, 5.458, 17.831], [7.277, 1.506, 19.636], [0.491, 4.103, 21.993], [5.096, 8.548, 14.582], [2.438, 0.38, 19.792], [0.295, 8.436, 14.567], [4.479, 6.572, 13.796], [4.142, 1.356, 11.682], [2.573, 8.857, 14.674], [7.571, 5.247, 17.88], [7.378, 2.753, 18.06], [5.49, 4.755, 13.554], [0.214, 10.482, 18.653], [5.776, 3.804, 15.688], [7.598, 7.882, 18.104], [3.77, 4.045, 11.814], [2.617, 10.46, 15.291], [10.101, 2.179, 14.46], [6.06, 1.729, 15.154], [2.879, 2.491, 12.073], [3.214, 7.414, 12.288], [2.604, 10.334, 16.966], [4.212, 0.534, 14.898], [9.796, 9.123, 12.864], [4.519, 9.055, 12.391]]}, "structure_after_r2SCAN": {"cell_angstrom": [10.5, 10.5, 29.0], "elements": "O O O Si O Si O Si O O O Si Si O Si O Si O O Si O O O Si Si O O O Si Si O Si O Si O Si O Si O Si O O Si O Si O O O O Si O O O O O O O O O O Si O Si O Si O O O O O Si O O O O O Hf O Hf Hf Hf Hf O O O O Hf O O Hf O O Hf O O Hf O O Hf O O O Hf O O O O Hf O Hf Hf O O O Hf O Hf O Hf O Hf O O Hf O O O O O O O O O O Hf Hf O Hf O Hf O O Hf O Lu O Lu O O O O O Lu O O O O V Lu Lu V Lu O O O O", "tags": "0001011001011100000101101101110001101010100110110100101011000011010100011111211122112121222222122211211121212212221112121112222121121121221221121111111111111111111111", "positions_angstrom": [[5.747, 2.725, 7.533], [1.735, 3.892, 5.564], [0.318, 4.396, 7.711], [6.19, 3.205, 9.001], [6.294, 5.914, 7.393], [3.747, 4.748, 10.25], [2.415, 4.36, 9.433], [0.259, 4.372, 6.083], [9.318, 0.576, 5.303], [7.246, 5.422, 12.398], [5.131, 6.697, 5.297], [10.373, 8.164, 11.656], [0.891, 4.833, 9.15], [1.663, 2.136, 10.877], [8.843, 1.992, 5.963], [10.344, 5.91, 5.68], [7.461, 5.685, 8.495], [9.013, 8.357, 5.943], [1.593, 8.544, 7.667], [5.86, 9.125, 11.283], [6.5, 4.325, 5.342], [5.511, 8.918, 9.722], [1.208, 7.463, 12.322], [5.953, 2.95, 5.944], [1.381, 8.031, 9.193], [6.792, 7.946, 11.869], [3.918, 0.04, 8.529], [10.476, 4.011, 10.223], [0.684, 4.986, 15.679], [4.146, 8.937, 8.876], [9.634, 3.344, 5.473], [9.035, 6.769, 6.145], [1.346, 0.962, 8.335], [8.221, 9.993, 15.172], [6.213, 2.39, 12.884], [6.416, 5.857, 5.764], [0.29, 8.743, 10.156], [2.049, 9.017, 6.184], [6.445, 2.114, 10.142], [10.226, 0.905, 8.366], [7.242, 6.42, 9.884], [4.352, 7.884, 7.636], [3.193, 3.701, 6.292], [0.989, 6.455, 9.231], [7.661, 6.629, 11.442], [0.735, 9.336, 5.327], [2.859, 8.449, 9.805], [3.973, 6.26, 10.548], [9.304, 1.963, 7.532], [5.932, 1.508, 11.552], [8.743, 6.346, 7.717], [9.842, 10.011, 7.639], [10.063, 3.758, 15.522], [4.4, 3.028, 5.379], [9.227, 7.028, 11.466], [3.531, 5.275, 6.773], [4.986, 4.116, 9.5], [9.506, 9.135, 15.719], [7.236, 1.981, 5.628], [2.794, 10.474, 6.292], [9.833, 9.723, 6.039], [7.792, 6.409, 5.189], [10.51, 2.495, 10.864], [10.036, 2.446, 12.37], [3.943, 6.858, 6.4], [9.88, 1.336, 9.902], [7.516, 4.09, 8.812], [0.473, 5.207, 17.325], [2.828, 7.73, 5.586], [3.059, 2.506, 7.415], [2.815, 0.906, 7.644], [6.578, 0.041, 11.557], [4.294, 2.545, 17.485], [0.893, 2.644, 17.624], [2.162, 4.294, 15.69], [5.79, 7.844, 16.073], [0.802, 5.345, 22.82], [7.148, -0.19, 16.413], [7.826, 6.289, 19.108], [0.949, 1.365, 19.129], [2.553, 8.009, 21.715], [7.801, 5.346, 22.82], [9.574, 5.064, 19.346], [8.663, 1.044, 14.791], [7.803, 6.598, 21.236], [5.99, 2.584, 19.563], [9.552, 8.009, 21.718], [7.289, 9.428, 14.032], [7.8, 3.874, 21.432], [6.049, 2.758, 21.722], [0.801, 9.124, 21.432], [9.55, 4.198, 23.247], [7.803, 0.093, 22.826], [7.8, 1.347, 21.244], [0.915, 7.758, 17.562], [0.802, 0.092, 22.826], [6.056, 9.446, 23.247], [2.552, 4.196, 23.25], [2.708, 3.879, 17.584], [2.595, 2.619, 19.553], [7.804, 9.126, 21.429], [6.156, 7.73, 19.544], [6.055, 3.948, 17.54], [6.059, 5.246, 19.219], [6.046, 1.39, 23.198], [0.488, 6.327, 14.872], [2.55, 6.638, 23.188], [0.765, 6.327, 19.104], [6.051, 6.641, 23.19], [4.3, 5.345, 22.818], [6.224, 8.806, 17.649], [4.298, 3.872, 21.43], [9.55, 9.444, 23.25], [9.553, 1.388, 23.198], [2.411, 9.049, 18.142], [9.654, 7.677, 19.562], [9.622, 8.837, 17.799], [2.549, 1.386, 23.201], [9.467, 3.715, 17.747], [6.049, 4.2, 23.244], [4.31, 1.355, 19.133], [8.527, 10.091, 18.824], [4.205, 8.123, 17.992], [2.549, 2.755, 21.725], [0.801, 6.597, 21.235], [4.302, 6.598, 21.234], [2.554, 9.443, 23.245], [5.815, 0.122, 18.715], [9.554, 6.639, 23.192], [9.521, 2.3, 19.446], [2.414, 7.712, 19.673], [0.801, 1.345, 21.243], [2.385, 2.272, 13.465], [2.517, 5.266, 19.079], [9.55, 2.757, 21.724], [4.338, 6.424, 19.069], [4.298, 1.346, 21.243], [6.054, 8.009, 21.716], [1.407, 0.22, 14.735], [4.304, 0.093, 22.825], [4.306, 9.125, 21.431], [4.372, 5.142, 17.409], [7.6, 1.245, 19.083], [0.802, 3.872, 21.433], [5.502, 8.311, 14.152], [2.715, 0.093, 19.374], [0.666, 8.376, 14.378], [4.654, 6.405, 13.512], [4.28, 1.332, 11.496], [3.002, 8.653, 14.51], [7.853, 4.966, 17.467], [7.721, 2.441, 17.466], [5.692, 4.603, 13.473], [0.608, 10.258, 18.024], [6.05, 3.63, 15.442], [7.946, 7.672, 17.634], [3.679, 4.001, 11.777], [3.076, 10.291, 15.03], [10.534, 1.962, 14.3], [6.456, 1.598, 14.948], [2.958, 2.369, 11.951], [3.298, 7.319, 12.155], [3.253, 10.293, 16.714], [4.591, 0.426, 14.523], [10.037, 9.233, 12.798], [4.528, 9.022, 12.188]]}, "run_times": ["melt and quench of 2 cells with the learned potential PET-MAD, 64 runs (166 atoms): 2,154 to 5,784 s each on 4 vCPUs (AMD EPYC, Intel Xeon).", "r²SCAN relaxation, 128 runs (166 atoms): 105 to 1,331 s each on 16 vCPUs (AMD EPYC, Intel Xeon).", "HSE06 single point, 4 runs (166 atoms): 448 to 877 s each on 16 vCPUs (AMD EPYC, Intel Xeon)."]}